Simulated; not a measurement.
{"formula": "Ag3CdCl8", "space_group": "C2/m", "property": "orbital make-up of the electronic states", "method": {"name": "r²SCAN+rVV10, with Löwdin's projections of the states", "program": "our DFT code", "known_error": "In our tests on 61 crystals, our DFT code and VASP agreed within 0.05 eV on a centre and 1 point on a share nine times in ten, but another choice of orbitals often changes a share by 10 to 60% of itself, and typically moves a centre by 0.1 eV, or by 0.3 for an early metal's d and 0.7 for a metal's p."}, "notes": ["Our DFT code projects the states on free atoms' orbitals, made orthogonal by Löwdin's method, and our own script averages over energy, so counts and shares are approximate.", "A shell's centre is the mean energy of the middle 80% of its filled states, over all its element's atoms, and its marks are the means around their 10% and 90% points. Its count includes its share of the bonds, so a formally empty shell has one too.", "In our tests against measurement (in arXiv:1505.05245 and arXiv:2007.11150), r²SCAN put the d states of Zn and Cd 1.6 to 3.2 eV too high.", "Energies are from the Fermi level, and states are counted down to −12 eV, or −17 for Cd 4d and Cl 3p. A shell may have gaps between its marks, so its centre is a mean and needn't be a level. Weight in a distant band can pull a mark far out, and the centre too.", "Densities of states are of both spins, and are converged to about 5%, except beside narrow peaks and in dips. Those at the Fermi level are averaged over about 0.1 eV, so beside a steep edge they take in its tail.", "The rest of the states lies in shells that aren't named, such as most elements' outer s, or in no orbital, as between the atoms. Most metals' empty p shells aren't projected on, so their neighbours' counts and shares take in part of that weight.", "The remaining notes are on the crystal's structure and ground state.", "Without a U, r²SCAN+rVV10 can turn an insulating oxide or halide with moments into a metal.", "r²SCAN+rVV10 can give a metal moments that are too large, or that the real one lacks, and can choose the wrong order."], "values": {"filled_shells": {"Ag 4d": {"electrons_per_atom": 9.5, "centre_eV": -3.51, "lower_mark_eV": -5.0, "upper_mark_eV": -1.5}, "Cd 4d": {"electrons_per_atom": 10.0, "centre_eV": -7.45, "lower_mark_eV": -7.6, "upper_mark_eV": -6.9}, "Cl 3p": {"electrons_per_atom": 5.5, "centre_eV": -2.67, "lower_mark_eV": -4.8, "upper_mark_eV": -0.9}}, "states_at_the_fermi_level_per_eV_per_atom": 0.35, "mean_states_per_eV_per_atom_in_ranges_from_the_fermi_level": {"−1.5 to 0 eV": 0.71, "−0.3 to 0 eV": 0.26, "0 to 0.3 eV": 0.44, "0 to 1.5 eV": 0.17}, "shares_at_the_fermi_level_percent": {"Cl 3p": 65, "Ag 4d": 33, "the rest": 2}, "states_at_the_fermi_level_per_eV_per_atom_of_its_element": {"Ag 4d": 0.47, "Cd 4d": 0.003, "Cl 3p": 0.34}}, "structure": {"cell": {"a": 12.857, "b": 7.275, "c": 6.889, "beta": 117.01}, "sites": [["Ag", "2a", 0, 0, 0], ["Ag", "4f", 0.25, 0.25, 0.5], ["Cd", "2b", 0, 0.5, 0], ["Cl", "4i", 0.2647, 0, 0.2726], ["Cl", "4i", 0.2602, 0, 0.7605], ["Cl", "8j", -0.0072, 0.2374, 0.2451]], "relaxed_in": "r²SCAN+rVV10", "starting_structure": "a calculated one from the Alexandria database"}, "ground_state": {"method": "r²SCAN+rVV10", "program": "our DFT code", "energy_above_hull_meV_per_atom": 18, "magnetic_order": "antiferromagnetic"}, "notes_on_the_results": {"notes": ["Within 1.5 eV of the Fermi level the density of states, per eV and atom and averaged over about 0.1 eV, is highest (1.19) at −1.00 eV. Within 1.5 eV of the Fermi level it is lowest (0.000) at the upper end of that range."]}, "run_times": {"this_property": ["Our DFT code, r²SCAN+rVV10 single point with density of states (24 atoms, 6×6×6 k-mesh, 11×11×11 k-mesh for the density of states, spin-polarised): 6.5 min on 16 vCPUs (AMD EPYC)."]}}